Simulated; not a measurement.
{"step": "CH3CH2I* → CH2CH2I* + H*", "face": "Mo(110)", "about": "Part of a network of reactions for the thermal atomic layer deposition of Mo on itself. The slab was cut from the crystal at rev-vdW-DF2's lattice (a = 3.149 Å), and is 6.7 Å thick, with its lowest 50% of atoms held. In rev-vdW-DF2's tests of this slab with Cl, CO and an adatom, a finer k-mesh than the energies' moved an energy of adsorption by up to 0.03 eV (1.5%), a wider cell (where the site was the same) by 0.02 eV (0.8%), and more held layers by 0.02 eV (0.9%), where the percentages are of those energies' mean size. ", "method": "Plane-wave PAW DFT in our DFT code. rev-vdW-DF2 made the structures and vibrations, from starts that learned potentials proposed, and r²SCAN+rVV10, optB88-vdW and RPBE are single points on those structures. optB88-vdW is close kin to rev-vdW-DF2, so their agreement shows little, and RPBE has no dispersion, so it binds large fragments too weakly. A star marks what is adsorbed. Each fragment is alone in its cell on a clean face, where a film that grows is crowded and rough. Energies are electronic, with no zero-point energy unless they say so. The slab is Mo64, with its lowest 32 atoms held, in a cell of 1.12 nm² by 25 Å, with a dipole correction. Its k-mesh is 2×2 shifted for structures and 3×3 for energies, which are extrapolated from a Gaussian smearing of 0.2 eV. Each energy had a search for lower electronic states. rev-vdW-DF2's also tested for a magnet, and the other methods have spin only where it found one. Wavenumbers are with the slab held still, so by the reduced mass the stretch of a bond to one of its atoms is too low, by up to about half where that atom is much the lighter. Reactants and products are each at their lowest found, and apart, from runs that aren't among those timed here. Free molecules and solids were relaxed in rev-vdW-DF2 too, in cells and meshes of their own, and each method has one cutoff for them and the slab. Atoms count as bonded within 1.22 times the sum of their covalent radii plus 0.1 Å, and hollows of different stacking aren't told apart.", "search": "The learned potential PET-MAD began 18 scans and 40 guesses with the bonds half made, and refined the lowest, which it also tried at 24 other places. Another learned potential climbed from 32 copies of the lowest tops. DFT tried 4 of the lowest paths, and a lower one may exist. Moves between sites and conformers are taken to be faster than the step. One calculator jumped between all these structures, which is the likely cause of any warning on its trajectory's energy.", "known_errors": ["Against 15 barriers of small molecules on Ru, Rh, Ir and NiAl, derived from measurements (three are those of functionals that match molecular beams, one of them RPBE), the mean absolute error was 0.41 eV (46% of the mean size) in rev-vdW-DF2, 0.50 (55%) in r²SCAN+rVV10, 0.35 (39%) in optB88-vdW and 0.16 (18%) in RPBE. On average rev-vdW-DF2 put the 7 from the gas 0.56 eV (77%) too low, the 5 splittings on the surface 0.29 eV (31%) too low and the 3 recombinations 0.28 eV (22%) too high. In rev-vdW-DF2, 29 differences between them of over 0.2 eV (0.87 on average) were 58% off, and 86% had the right sign. So rev-vdW-DF2 missed our pass mark (0.2 eV and 25%, with differences under 50% off and 85% right in sign). RPBE met it. Trends between faces are barely tested. No measured case had a halogen, a precursor or a large ligand, or was on Mo or a silicide.", "A random 162 steps were searched again on PET-MAD alone, about three times as hard and from another seed. In rev-vdW-DF2 its top was over 0.1 eV lower (about 14% of a typical barrier) in 24, and that much higher in 11. Only 10 of the lower ones were converged saddles that lead to the products, and those were at most 0.5 eV lower.", "As a test of the program alone, VASP made r²SCAN+rVV10 single points on the same structures for 1099 steps of smaller fragments without spin. Its barriers differed from our DFT code's by a mean 0.004 eV (0.6% of their mean size), and by at most 0.03."], "outcome": "On the lowest proposed path DFT couldn't converge this step's saddle, so the barrier is only an estimate, which may be too high or too low. The top is no stationary point: DFT relaxed it with its reacting coordinates held where PET-MAD's path was highest, and with springs on any other bond within the adsorbate that was about to part. ", "reaction_energy_eV": {"rev-vdW-DF2": 0.33, "r²SCAN+rVV10": 0.28, "optB88-vdW": 0.39, "RPBE": 0.4, "range": "0.12 eV, 34% of their mean size (0.11 eV without RPBE)", "signs": "agree"}, "in_rev-vdW-DF2": {"apart": {"CH3CH2I*": "I to 2 Mo", "CH2CH2I*": "C to 3 Mo; H to 1 Mo (×2)", "H*": "H to 3 Mo"}, "at_the_top": {"bonds_to_the_slab_Å": {"I8–Mo(s)": [2.79, 2.8, 3.27]}, "own_bonds_Å": {"C1–H2": 1.11, "C1–H3": 1.1, "C1–H4": 1.11, "C1–C5": 1.49, "C5–H6": 1.09, "C5–H7": 1.09, "C5–I8": 2.36}, "bader_charge_e": -0.21, "bader_charges_e": {"C1": -0.03, "H2": -0.02, "H3": 0.04, "H4": -0.01, "C5": -0.13, "H6": 0.03, "H7": 0.04, "I8": -0.12}, "work_function_eV": {"clean": 4.84, "with_it": 4.04}, "d_band_centre_of_the_bonded_atoms_when_clean_eV": -0.21, "largest_move_of_a_slab_atom_Å": 0.09, "wavenumbers_cm-1": "196i 50 61 75 79 107 122 233 334 666 875 912 1015 1057 1165 1297 1385 1410 1426 2742 2799 2971 3009 3086"}}, "notes": ["Another path has a saddle in rev-vdW-DF2, at +0.69 eV from this top.", "Past the top further bonds part, to give C2H4* + H* + I*, so the path doesn't end at the equation's products, and any backward rate follows only from detailed balance. ", "No barrier was sought between the gas and its adsorbed state.", "In rev-vdW-DF2, r²SCAN+rVV10, optB88-vdW, RPBE the top lies below the reactants or the products, so the barrier is only the rise to the higher of those."], "run_times": ["a search for a fragment's poses with the learned potential PET-MAD (72 atoms): 280 s on 16 vCPUs (AMD EPYC).", "a search for a step's saddles with the learned potential PET-MAD (72 atoms): 618 s on 16 vCPUs (AMD EPYC).", "rev-vdW-DF2 search for a saddle and its ends in our DFT code, with the learned potential PET-MAD choosing the steps (72 atoms): 2,888 s on 16 vCPUs (AMD EPYC).", "rev-vdW-DF2 relaxation of a slab in our DFT code (64 atoms): 29 s on 16 vCPUs (AMD EPYC).", "rev-vdW-DF2 single point on a slab in our DFT code, with a search for lower electronic states, 3 runs (64 to 72 atoms): 20 to 343 s each on 16 vCPUs (AMD EPYC).", "r²SCAN+rVV10 single point on a slab in our DFT code, with a search for lower electronic states, 2 runs (64 to 72 atoms): 166 to 253 s each on 16 vCPUs (AMD EPYC).", "optB88-vdW single point on a slab in our DFT code, with a search for lower electronic states, 2 runs (64 to 72 atoms): 41 to 73 s each on 16 vCPUs (AMD EPYC).", "RPBE single point on a slab in our DFT code, with a search for lower electronic states, 2 runs (64 to 72 atoms): 45 to 62 s each on 16 vCPUs (AMD EPYC).", "searches for saddles and their ends with a learned potential, and not DFT (72 atoms): 35 s on one shared H100.", "rev-vdW-DF2 force constants of an adsorbate by finite differences in our DFT code, 2 runs (72 atoms): 431 to 453 s each on 16 vCPUs (AMD EPYC)."]}